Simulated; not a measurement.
{"formula": "BiAlTe3", "space_group": "P2_1/m", "property": "lattice thermal conductivity", "of": {"temperature_K": 600}, "method": {"name": "the phonons' Boltzmann equation by relaxation times, with three-phonon and isotope scattering, and wave-like tunnelling between branches, on forces from r²SCAN+rVV10", "program": "The DFT code and phono3py 4.13, with our own scripts for the force constants", "known_error": "In our tests near 300 K, some in PBEsol, crystals that were too anharmonic for this method or had imaginary modes came out at 0.3 to 4 times the measured value."}, "notes": ["The crystal is taken as perfectly ordered, and any mixing of its elements on one kind of site, as in a solid solution, would usually lower the conductivity, and greatly if their masses differ widely.", "An element's sites are numbered in the order in which the structure lists them.", "Wavevectors q are in the reciprocal axes of the conventional cell.", "The vibrations are calculated without spin–orbit coupling, which can shift them with such heavy atoms.", "The remaining notes are on the crystal's structure and ground state.", "The ground state's two gaps alone don't show whether spin–orbit coupling has inverted the bands.", "Without spin–orbit coupling, the gap in r²SCAN+rVV10 of a compound of Pb, Bi or Po can be far wider than the real one, as it is in PbTe and Bi₂Te₃.", "With spin–orbit coupling a gap in r²SCAN+rVV10 is usually too narrow, unless the bands are inverted, so it needn't be nearer the real one than the gap without."], "caution": "Some of these results are doubtful; see the notes after them.", "values": {"conductivity_W_per_m_K": null}, "structure": {"cell": {"a": 8.189, "b": 4.144, "c": 10.801, "beta": 91.36}, "sites": [["Bi", "2e", 0.2114, 0.25, 0.0672], ["Al", "2e", 0.4517, 0.25, 0.6162], ["Te", "2e", 0.0098, 0.25, 0.8193], ["Te", "2e", 0.5026, 0.25, 0.8487], ["Te", "2e", 0.7193, 0.25, 0.4773]], "relaxed_in": "r²SCAN+rVV10", "starting_structure": "a calculated one from the Alexandria database"}, "ground_state": {"method": "r²SCAN+rVV10", "program": "dft", "energy_above_hull_meV_per_atom": 99, "magnetic_order": "none"}, "notes_on_the_results": {"notes": ["The conductivity isn't settled, since the fitted force constants give imaginary phonons, among them one of 4i cm⁻¹ at q = (1/2, 0, 0) (in the Brillouin zone of P2_1/m), moving the atoms mostly along b, with 52% of its kinetic energy on Te (29% on Te1 and 23% on Te2) and 48% on Bi, which may be the fit's error or a real instability.", "With the imaginary modes simply left out, phono3py gives 0.62 W/(m K) at 600 K, as a mean over directions, with principal values from 0.23 to 1.3. That is by relaxation times and tunnelling, and without four-phonon scattering. It may be far off, and counts as no value. In our test in DFT, five real crystals with modes of up to 110i cm⁻¹ came out at 0.3 to 1.9 times their measured conductivities.", "Its harmonic spectrum, by frozen waves, leaves it unsettled whether any mode is imaginary. The lowest came out at 4i cm⁻¹ at q = (1/2, 0, 0)."]}, "run_times": {"this_property": ["Drawing of randomly displaced supercells: 1 s on 4 vCPUs (Intel Xeon).", "r²SCAN+rVV10 single point, 146 runs: from 10 s (30 atoms, 18 k-points) to 81 s (50 atoms, 18 k-points) on 16 vCPUs, summing to 70 min.", "r²SCAN DFPT permittivity and Born charges with their ground state (10 atoms, 120 k-points, further k-points of its own for the field's response): 99 s on 16 vCPUs (AMD EPYC).", "phono3py, harmonic phonons, after a fit of force constants to given forces (10 atoms, 945 q-points): 52 s on 16 vCPUs (AMD EPYC).", "phono3py, phonon Boltzmann transport by relaxation times with three-phonon scattering, after a fit of force constants to given forces (10 atoms, 945 q-points): 3.7 min on 16 vCPUs (AMD EPYC).", "Together these used 20 vCPU-hours."]}}